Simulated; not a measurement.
{"formula": "CsHoZnTe3", "space_group": "Cmcm", "property": "relaxed structure and ground state", "method": {"name": "LAK", "program": "VASP 6.6.1", "in_general": "The crystal is relaxed with density functional theory in VASP, a plane-wave PAW code, using LAK, a meta-GGA functional, with spin. DFT starts from a learned potential's guess (PET-MAD or PET-OMat) where that lies near the starting structure, and from the starting structure too where the guess goes far. A few collinear magnetic orders are tried wherever a moment survives, and the relaxation keeps the starting symmetry unless such an order lowers it. All this is at 0 K, for perfectly ordered crystals, without zero-point energy, spin–orbit coupling, a Hubbard U or long-range dispersion forces. VASP gives the energies, forces and stresses, and our own optimiser moves the atoms and the cell, with the stress corrected for the finite cutoff.", "caveats": ["Holding 4f in the core can leave false steps in formation energy against La and Lu, which keep it in the valence. We haven't measured them in LAK. A frozen 4f shell overstates the lanthanides' contraction. In our r²SCAN tests against measured cells, insulators' volumes were typically 2% too large with Pr or Nd and 1 to 2% too small with Dy to Tm, against 0.5% too large with Y, La or Lu.", "Spin–orbit coupling, which is left out, may narrow this gap. In our tests on 257 tellurides, pooled over methods from PBE and r²SCAN to hybrids and G₀W₀, it took 0.2 eV off the gap in the median, and up to 0.6.", "Our PAW files hold the 4f electrons of Ho in the core, as those of a trivalent ion, so its 4f moments and levels are left out unless a method treats that shell by name."]}, "notes": ["Ho is calculated as trivalent, with its 4f electrons held in the core, so their moment and levels are left out.", "Holding 4f in the core can leave false steps in formation energy against La and Lu, which keep it in the valence. We haven't measured them in LAK. A frozen 4f shell overstates the lanthanides' contraction. In our r²SCAN tests against measured cells, insulators' volumes were typically 2% too large with Pr or Nd and 1 to 2% too small with Dy to Tm, against 0.5% too large with Y, La or Lu."], "structure": {"cell": {"a": 4.477, "b": 17.172, "c": 11.83}, "sites": [["Cs", "4c", 0, 0.255, 0.25], ["Ho", "4a", 0, 0, 0], ["Zn", "4c", 0, 0.538, 0.25], ["Te", "4c", 0, 0.9415, 0.25], ["Te", "8f", 0, 0.3802, 0.5577]], "relaxed_in": "LAK", "starting_structure": "a measured one from the Crystallography Open Database", "before_relaxation": {"space_group": "Cmcm", "cell": {"a": 4.376, "b": 16.721, "c": 11.582}, "sites": [["Cs", "4c", 0, 0.2555, 0.25], ["Ho", "4a", 0, 0, 0], ["Zn", "4c", 0, 0.5397, 0.25], ["Te", "4c", 0, 0.9411, 0.25], ["Te", "8f", 0, 0.3776, 0.556]]}}, "values": {"volume_Å3_per_atom": 37.9, "density_g_per_cm3": 5.45, "formation_energy_eV_per_atom": -1.23, "band_gap_eV": 1.89, "least_direct_gap_eV": 1.89, "magnetic_order_without_4f_moments": "none"}, "measured": ["Measured at 153 K: a = 4.376 Å, b = 16.721 Å and c = 11.582 Å (Yao et al., Inorganic Chemistry, 2004; COD 4312035). The relaxed volume is 7.3% larger. In the measured cell, the relaxed fractional coordinates put every atom within 0.05 Å of its measured place."], "notes_on_the_results": {"notes": ["Relaxed CsHoZnTe₃: space group Cmcm, 12 atoms in the primitive cell, 37.90 Å³ per atom, 5.45 g/cm³", "Neighbours: Cs has 8 Te (2 at 3.91, 4 at 3.95 and 2 at 4.23 Å). Ho has 6 Te at 3.12 Å [HoTe₆ octahedron]. Zn has 4 Te (2 at 2.67 and 2 at 2.79 Å) [ZnTe₄ tetrahedron, angles 107 to 117°]. Te1 has 2 Zn at 2.79 Å (107° apart), 2 Ho at 3.12 Å and 2 Cs at 3.91 Å. Te2 has 1 Zn at 2.67 Å, 2 Ho at 3.12 Å and 3 Cs (2 at 3.95 and 1 at 4.23 Å). The shortest Ho–Zn distance is 3.77 Å.", "Formation energy: −1.230 eV per atom, from bcc Cs (space group Im-3m), hcp Ho (space group P6_3/mmc, with weak ferromagnetic 5d moments in LAK), hcp Zn (space group P6_3/mmc) and trigonal Te (space group P3_121).", "Magnetism: no moments survive from a start with parallel spins. Ho's 4f moment is left out, since its 4f electrons are held in the core.", "Band gap (LAK): 1.89 eV, direct, at Γ. Spin–orbit coupling, which is left out, may narrow this gap. In our tests on 257 tellurides, pooled over methods from PBE and r²SCAN to hybrids and G₀W₀, it took 0.2 eV off the gap in the median, and up to 0.6."]}, "run_times": {"this_calculation": ["VASP, LAK single point (12 atoms, 20 k-points, spin-polarised, light settings): 5.3 min on 4 vCPUs (AMD EPYC).", "The learned potential PET-OMat, finite-difference Hessian to precondition DFT's relaxation, 2 runs (12 atoms): 10 to 11 s each on 4 vCPUs (AMD EPYC).", "VASP, LAK relaxation, 2 runs (12 atoms): 5.9 min (81 k-points, 3 steps) and 14 min (20 k-points, 9 steps) on 16 vCPUs.", "VASP, LAK single point with band energies (12 atoms, 24 k-points, bands at 52 k-points): 5.5 min on 16 vCPUs (Intel Xeon).", "Together these used 7.1 vCPU-hours."]}}